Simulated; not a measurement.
{"material": "amorphous Ga₉₄Zn₆ oxide", "family": "amorphous oxide semiconductors", "design": {"base": "Ga", "second": "Zn", "second_percent": 6, "third": null, "third_percent": 0, "fourth": null, "fourth_percent": 0}, "nominal_atomic_percent": {"Ga": 38.06, "O": 59.51, "Zn": 2.43}, "method": "One cell of this glass, which learned potentials quenched from the melt and DFT then relaxed. One cell's values scatter about the glass's. Springs kept the hot anions from pairing. So fast a quench leaves more disorder than a real glass has, and the composition may really crystallise or unmix. VASP then calculated the cells in r²SCAN+rVV10 at one k-point, without spin. A cell counts as relaxed if no force is over 0.15 eV/Å. A learned potential proposes how the ions follow a strain or a field, and directions in which it slides are pinned. That can leave one cell's modulus a fifth too high. The moduli are Voigt's averages, an upper bound. Neighbours are counted within 1.32 times the cation's usual distance to its three nearest anions, and their means are over the cations. The mean bond length averages each kind of bond's median. The formation energy is from the elements' crystals and molecules, whose runs had their own cutoff and k-meshes, with no correction. The electrons' responses are plain r²SCAN's. The spectrum is of independent electrons on a finer mesh, with the empty bands raised by HSE06's shift. Tauc's line is fitted where α is 30,000 to 200,000 per cm, and no gap is given where it ends well below the cells' lowest transitions. The index is at 633 nm, from ε∞ in a finite field, with that spectrum's dispersion.", "check_against_measurements": {"summary": "Against measurements on dense films and bulk glasses of oxides and oxynitrides, this method's mean error, and its root-mean-square error in a change, were: density 1% low and 5% (45 cases); Young's modulus 18% low and 21% (29 cases); index 1% high and 3% (34 cases); dielectric constant κ 3% low and 37% (76 cases); Tauc gap 13% low and 23% (31 cases, and 1 with no value). Over amorphous materials of all sorts, they were 1% high and 2% for 50 bond lengths, and 1% high and 13% for 53 coordination numbers. No formation energy or thermal conductivity was compared.", "properties": {"density": {"bar": "met", "least_change_taken_as_resolved": "12%"}, "Young's modulus": {"bar": "missed, with an error in a change of 21% (23% among films), against a bar of 11% and 64% for predicting no change", "least_change_taken_as_resolved": "26%"}, "refractive index": {"bar": "missed, with an error in a change of 4.1% among films, against a bar of 3.5% and 19% for predicting no change", "least_change_taken_as_resolved": "7%"}, "dielectric constant κ": {"bar": "missed, with an error in a change of 37% (45% among films), against a bar of 15% and 90% for predicting no change", "least_change_taken_as_resolved": "57%"}, "mean bond length": {"bar": "missed, with an error in a change of 2.7% among films, against a bar of 2% and 22% for predicting no change", "least_change_taken_as_resolved": "4%"}, "mean coordination number": {"bar": "missed, with an error in a change of 13% (15% among films), against a bar of 10% and 69% for predicting no change", "least_change_taken_as_resolved": "17%"}}}, "atoms_in_the_cell": {"Ga": 38, "O": 59, "Zn": 2}, "density_g_per_cm3": 5.3, "youngs_modulus_gpa": 124.468, "mean_coordination": 4.525, "mean_bond_length_angstrom": 1.897, "formation_energy_ev_per_atom": -2.003, "static_dielectric_constant": 11.154, "refractive_index": 1.897, "bulk_modulus_gpa": 98.804, "shear_modulus_gpa": 48.242, "electronic_dielectric_constant": 3.493, "hse06_gap_between_levels_at_gamma_ev": 3.479, "failures": [], "structure_from_the_learned_potential": {"cubic_cell_side_angstrom": 10.554, "positions_angstrom": {"Ga": [[8.386, 4.899, 4.195], [9.74, 2.695, 2.697], [8.941, 4.483, 9.314], [1.107, 1.651, 5.036], [8.925, 0.126, 9.608], [10.015, 6.804, 1.015], [4.952, 3.882, 6.657], [7.837, 2.587, 6.577], [1.71, 8.018, 6.127], [1.15, 0.353, 8.06], [5.608, 9.499, 4.184], [9.692, 6.088, 6.702], [7.313, 10.159, 1.937], [10.268, 9.609, 1.545], [2.246, 9.636, 3.586], [0.301, 3.35, 7.607], [3.336, 2.487, 9.042], [6.553, 2.385, 9.283], [2.085, 7.826, 0.454], [9.321, 9.025, 6.927], [4.469, 6.861, 5.915], [3.99, 10.397, 1.343], [3.026, 6.842, 3.261], [1.373, 1.253, 0.795], [1.204, 4.275, 0.376], [6.598, 10.22, 7.277], [3.682, 3.777, 4.124], [8.565, 0.296, 4.424], [5.008, 6.338, 0.534], [4.307, 3.118, 1.042], [7.427, 4.423, 1.239], [6.287, 6.972, 3.299], [1.007, 4.853, 4.458], [6.906, 6.98, 8.303], [6.326, 9.198, 10.095], [3.947, 0.938, 5.987], [10.043, 7.854, 4.26], [3.614, 5.88, 8.441]], "O": [[5.868, 7.658, 4.968], [7.826, 0.782, 6.19], [8.765, 6.435, 5.138], [6.746, 8.668, 2.842], [2.911, 6.842, 7.077], [10.021, 4.395, 3.489], [9.928, 10.32, 8.089], [4.636, 2.541, 5.372], [8.982, 0.063, 2.544], [0.866, 9.151, 4.773], [5.777, 10.397, 0.85], [2.164, 8.086, 2.297], [0.534, 2.852, 1.42], [8.888, 9.16, 5.134], [4.709, 6.785, 2.301], [5.427, 9.395, 8.527], [8.062, 9.458, 0.183], [7.325, 0.751, 8.833], [3.58, 4.067, 7.947], [10.545, 7.666, 7.077], [8.823, 5.518, 0.43], [2.587, 5.096, 3.288], [2.104, 9.477, 7.452], [0.885, 6.661, 4.721], [0.264, 4.679, 6.358], [0.271, 8.317, 0.161], [6.319, 7.301, 10.114], [0.952, 1.807, 6.894], [5.376, 6.217, 7.608], [6.342, 3.127, 7.581], [4.933, 2.225, 10.044], [9.044, 3.105, 7.832], [3.194, 1.495, 1.306], [7.653, 8.609, 7.653], [8.421, 5.864, 8.113], [4.569, 5.075, 5.288], [3.26, 7.872, 4.816], [7.302, 5.551, 2.844], [4.832, 3.189, 2.799], [2.545, 0.556, 4.86], [6.752, 0.53, 3.654], [1.22, 10.524, 2.225], [1.11, 5.989, 0.917], [9.667, 7.927, 2.452], [10.231, 0.504, 0.237], [3.162, 9.365, 0.006], [3.769, 1.14, 7.792], [5.27, 10.187, 5.906], [1.748, 1.476, 9.45], [3.446, 6.643, 10.106], [0.286, 4.242, 9.262], [9.956, 1.676, 4.313], [7.949, 2.978, 2.34], [2.911, 3.789, 10.518], [4.095, 9.859, 3.111], [5.64, 4.634, 0.615], [1.936, 3.242, 4.697], [7.489, 3.53, 5.043], [7.791, 3.347, 10.203]], "Zn": [[6.423, 2.472, 3.662], [3.585, 9.787, 8.656]]}}, "structure_relaxed_by_dft": {"cubic_cell_side_angstrom": 10.528, "positions_angstrom": {"Ga": [[8.367, 4.874, 4.174], [9.695, 2.639, 2.68], [8.929, 4.447, 9.296], [1.109, 1.629, 5.026], [8.901, 0.128, 9.574], [9.965, 6.813, 0.991], [4.97, 3.9, 6.635], [7.835, 2.575, 6.581], [1.714, 8.008, 6.113], [1.151, 0.35, 8.054], [5.59, 9.465, 4.167], [9.651, 6.057, 6.699], [7.293, 10.155, 1.935], [10.236, 9.607, 1.532], [2.241, 9.616, 3.575], [0.351, 3.354, 7.595], [3.334, 2.486, 9.017], [6.528, 2.361, 9.273], [2.069, 7.818, 0.443], [9.3, 8.997, 6.896], [4.46, 6.852, 5.901], [3.978, 10.397, 1.333], [2.947, 6.814, 3.27], [1.373, 1.27, 0.795], [1.212, 4.291, 0.398], [6.576, 10.175, 7.259], [3.677, 3.763, 4.104], [8.54, 0.298, 4.422], [4.98, 6.324, 0.552], [4.299, 3.126, 1.046], [7.403, 4.393, 1.238], [6.26, 6.949, 3.289], [1.002, 4.82, 4.429], [6.879, 6.956, 8.298], [6.314, 9.17, 10.078], [3.95, 0.936, 5.978], [10.017, 7.83, 4.241], [3.585, 5.846, 8.428]], "O": [[5.88, 7.638, 4.972], [7.806, 0.771, 6.186], [8.771, 6.421, 5.105], [6.72, 8.642, 2.805], [2.895, 6.813, 7.056], [9.994, 4.361, 3.458], [9.903, 10.296, 8.055], [4.662, 2.533, 5.355], [8.967, 0.123, 2.531], [0.846, 9.143, 4.772], [5.764, 10.395, 0.834], [2.141, 8.095, 2.289], [0.53, 2.86, 1.418], [8.839, 9.123, 5.106], [4.664, 6.768, 2.316], [5.411, 9.31, 8.5], [8.057, 9.43, 0.191], [7.282, 0.72, 8.812], [3.552, 4.041, 7.897], [0.001, 7.633, 7.046], [8.799, 5.495, 0.423], [2.57, 5.043, 3.218], [2.103, 9.45, 7.428], [0.942, 6.65, 4.628], [0.273, 4.672, 6.322], [0.255, 8.327, 0.132], [6.311, 7.268, 10.11], [0.976, 1.797, 6.883], [5.359, 6.151, 7.594], [6.341, 3.13, 7.585], [4.912, 2.201, 10.036], [9.061, 3.08, 7.828], [3.179, 1.524, 1.334], [7.641, 8.568, 7.634], [8.382, 5.825, 8.091], [4.553, 5.076, 5.248], [3.262, 7.885, 4.803], [7.288, 5.534, 2.823], [4.848, 3.198, 2.791], [2.554, 0.541, 4.852], [6.726, 0.52, 3.66], [1.202, 0.004, 2.237], [1.103, 6.013, 0.925], [9.626, 7.935, 2.435], [10.206, 0.532, 0.222], [3.127, 9.377, 0.001], [3.793, 1.123, 7.788], [5.252, 10.138, 5.897], [1.745, 1.495, 9.428], [3.428, 6.648, 10.079], [0.314, 4.262, 9.242], [9.92, 1.68, 4.337], [7.902, 2.949, 2.356], [2.919, 3.816, 10.483], [4.088, 9.846, 3.094], [5.625, 4.615, 0.59], [1.95, 3.221, 4.706], [7.456, 3.545, 5.068], [7.79, 3.291, 10.199]], "Zn": [[6.383, 2.454, 3.709], [3.583, 9.749, 8.632]]}}, "run_times": ["melt and quench on the learned potential PET-MAD-S 1.6 (with VASP's single points, to correct its pressure), 6 runs (99 to 101 atoms): 2,060 to 3,902 s each on 16 vCPUs (AMD EPYC, Intel Xeon).", "r²SCAN+rVV10 relaxation in VASP, 6 runs (99 to 101 atoms): 510 to 2,089 s each on 16 vCPUs (AMD EPYC, Intel Xeon).", "r²SCAN response to a field in VASP, 4 runs (99 to 101 atoms): 1,393 to 2,796 s each on 16 vCPUs (AMD EPYC, Intel Xeon).", "r²SCAN+rVV10 force constants in VASP, 4 runs (99 to 101 atoms): 988 to 1,737 s each on 16 vCPUs (AMD EPYC).", "r²SCAN+rVV10 elastic constants in VASP, 6 runs (99 to 101 atoms): 1,454 to 2,103 s each on 16 vCPUs (AMD EPYC, Intel Xeon).", "HSE06 levels in VASP, 4 runs (99 to 101 atoms): 243 to 575 s each on 16 vCPUs (AMD EPYC).", "r²SCAN optical spectrum in VASP, 4 runs (99 to 101 atoms): 1,157 to 3,343 s each on 16 vCPUs (AMD EPYC)."]}